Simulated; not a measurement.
{"film": "amorphous In–Ga–Zn oxide (In:Ga:Zn = 2:1:3)", "defect": "none", "method": "Plane-wave PAW DFT in VASP 6.6.1, with the potentials In_d, Ga_d_GW, Zn, O and H, at 450 eV, in a periodic amorphous cell of about 72 metal atoms, made self-consistent at the one k-point (¼, ¼, ¼). Each run begins with a rough one in PBEsol, which in a charged cell gives a BRMIX warning, as it starts from neutral atoms. Every run is a single point at a structure that r²SCAN relaxed in our DFT code, in a cell that a learned potential had quenched. r²SCAN and LAK are meta-GGAs, and HSE06 is a screened hybrid. A shift is a core electron's binding energy, as XPS sees it, less its element's mean in the perfect cell. An initial-state shift has no hole, and is that of the depth of r²SCAN's 1s level, for the metals too. A shift with the hole comes from the cost in total energy of taking an electron from one atom's O 1s, In 3d, Ga 2p or Zn 2p shell and out of the cell, while the valence electrons relax, without spin, and the atoms and the other core electrons are held. That cost less the 1s level's depth is set against its mean over eight O, or two atoms of that metal, drawn at random from the perfect cell, and the difference is added to the initial-state shift. So a cell's drawn atoms of one element have the same mean shift in every method, and the methods' agreement on the metals is partly by construction. The crystals were relaxed in r²SCAN in VASP, and then run likewise. In, Ga and Zn count as bonded to O within 2.65, 2.35 and 2.5 Å, and to H within 2.45, 2.2 and 2.25, and H to O within 1.3.", "film's_making": "The film is modelled by 7 cubic, periodic and stoichiometric cells of 162 atoms, with no surface and no hydrogen of their own. A learned potential cooled each from a melt, at 10 K/ps from 1,900 to 700 K, at no pressure. 3 more of this film's cells were dropped for beginning to crystallise. r²SCAN relaxed the cells to zero pressure, though a cube keeps a shear stress of about 1 GPa, and aged them: it put a vacancy (neutral, and +2) or a proton at each O, or a hydride beside each metal atom, relaxed, undid that and relaxed again, and kept any form that was over 0.04 eV lower with no O–O or metal–metal bond. A wider search can still find lower ones. A sputtered or ALD film isn't made so, and its structure may differ.", "known_errors": "An initial-state shift can have the wrong sign beside a defect: in our first 450 or so defects, r²SCAN's hole added 0.4 to 1.0 eV at a hydroxyl, and took 0.3 to 1.0 eV from a metal with trapped electrons, 0.2 ± 0.1 from a hydride's metal and 0.1 ± 0.2 from an O beside a vacancy. Beside a charged defect that was alone, with no free carriers, the shifts would be roughly 0.2 eV higher for each positive charge and lower for each negative one, which can be 100% of them, and that isn't added. The few drawn atoms leave the zero of the shifts with a hole unsure by about 0.04 eV, or 8% of a shift of 0.5 eV. In five defects' cells, a cutoff of 600 eV or four k-points moved r²SCAN's shifts by at most 0.01 eV, or 2% of their mean size. Between gases, such shifts were within about 5% of those of PySCF with all electrons, though each metal had only two or three gases. No larger cell was tried, and no second code has repeated a film.", "lab_check": "Against hydroxyls' measured O 1s shifts in eight crystalline hydroxides and oxyhydroxides, r²SCAN's were 14% (0.16 eV) off on average, mostly too small, which passes our bar of 25%. LAK's and HSE06's were 12% off. In amorphous InGaZnO₄, ZnGa₂O₄ and ZnAl₂O₄, seven separations of O 1s from a metal's line, less the same in that metal's own oxide, were 92% (0.23 eV) off in r²SCAN, which misses that bar, though the sources themselves scatter by 0.1 to 0.3 eV. The shifts of metal–metal bonds in GaSe and InSe had the right sign and were 33% too small, but are too few for a test. No shift at a vacancy or a hydride was checked.", "series": "XPS shifts: perfect cells of amorphous In–Ga–Zn oxide (In:Ga:Zn = 2:1:3)", "cell": {"name": "cell 5", "atoms": "In24 Ga12 Zn36 O90", "side_Å": 12.71, "film's_density_g/cm³": 6.06}, "atoms": [{"line": "In 3d of atom 18", "neighbours": "O at 2.09, 2.14, 2.18, 2.19, 2.20 and 2.39 Å; nearest metal Zn at 2.95 Å", "initial-state_shift_in_r²SCAN_eV": -0.05, "shift_with_the_hole_eV": {"r²SCAN": -0.04, "LAK": -0.03, "HSE06": -0.03}}, {"line": "In 3d of atom 20", "neighbours": "O at 2.08, 2.13, 2.16, 2.18, 2.29 and 2.33 Å; nearest metal In at 3.14 Å", "initial-state_shift_in_r²SCAN_eV": -0.27, "shift_with_the_hole_eV": {"r²SCAN": -0.27, "LAK": -0.28, "HSE06": -0.28}}, {"line": "Ga 2p of atom 31", "neighbours": "O at 1.82, 1.83, 1.84 and 1.87 Å; nearest metal Zn at 2.96 Å", "initial-state_shift_in_r²SCAN_eV": -0.03, "shift_with_the_hole_eV": {"r²SCAN": -0.03, "LAK": -0.04, "HSE06": -0.03}}, {"line": "Ga 2p of atom 32", "neighbours": "O at 1.81, 1.82, 1.87 and 1.90 Å; nearest metal Zn at 2.80 Å", "initial-state_shift_in_r²SCAN_eV": 0.2, "shift_with_the_hole_eV": {"r²SCAN": 0.2, "LAK": 0.21, "HSE06": 0.19}}, {"line": "Zn 2p of atom 62", "neighbours": "O at 1.88, 1.99, 2.00 and 2.03 Å; nearest metal Zn at 2.76 Å", "initial-state_shift_in_r²SCAN_eV": -0.1, "shift_with_the_hole_eV": {"r²SCAN": -0.2, "LAK": -0.22, "HSE06": -0.22}}, {"line": "Zn 2p of atom 71", "neighbours": "O at 1.95, 1.96, 1.99 and 2.13 Å; nearest metal Ga at 2.80 Å", "initial-state_shift_in_r²SCAN_eV": 0.22, "shift_with_the_hole_eV": {"r²SCAN": 0.32, "LAK": 0.33, "HSE06": 0.34}}, {"line": "O 1s of atom 75", "neighbours_(and_how_many_O_each_metal_has)": "Zn at 1.93 Å (4 O), Zn at 1.95 Å (4 O), Zn at 2.00 Å (4 O), In at 2.22 Å (5 O)", "initial-state_shift_in_r²SCAN_eV": -0.16, "shift_with_the_hole_eV": {"r²SCAN": -0.26, "LAK": -0.28, "HSE06": -0.28}}, {"line": "O 1s of atom 95", "neighbours_(and_how_many_O_each_metal_has)": "Ga at 1.84 Å (4 O), Zn at 2.00 Å (4 O), In at 2.14 Å (6 O), In at 2.36 Å (6 O)", "initial-state_shift_in_r²SCAN_eV": 0.33, "shift_with_the_hole_eV": {"r²SCAN": 0.31, "LAK": 0.32, "HSE06": 0.33}}, {"line": "O 1s of atom 97", "neighbours_(and_how_many_O_each_metal_has)": "Ga at 1.82 Å (4 O), Zn at 1.95 Å (5 O), Zn at 2.06 Å (4 O), In at 2.14 Å (6 O)", "initial-state_shift_in_r²SCAN_eV": 0.11, "shift_with_the_hole_eV": {"r²SCAN": 0.26, "LAK": 0.26, "HSE06": 0.28}}, {"line": "O 1s of atom 121", "neighbours_(and_how_many_O_each_metal_has)": "Ga at 1.82 Å (4 O), Zn at 1.99 Å (4 O), Zn at 2.04 Å (5 O), Zn at 2.23 Å (5 O)", "initial-state_shift_in_r²SCAN_eV": 0.27, "shift_with_the_hole_eV": {"r²SCAN": 0.29, "LAK": 0.28, "HSE06": 0.31}}, {"line": "O 1s of atom 125", "neighbours_(and_how_many_O_each_metal_has)": "Zn at 1.91 Å (4 O), Zn at 1.91 Å (4 O), In at 2.02 Å (5 O)", "initial-state_shift_in_r²SCAN_eV": -0.57, "shift_with_the_hole_eV": {"r²SCAN": -0.57, "LAK": -0.57, "HSE06": -0.6}}, {"line": "O 1s of atom 134", "neighbours_(and_how_many_O_each_metal_has)": "Ga at 1.81 Å (4 O), Zn at 2.01 Å (4 O), Zn at 2.09 Å (4 O), Zn at 2.13 Å (5 O)", "initial-state_shift_in_r²SCAN_eV": 0.13, "shift_with_the_hole_eV": {"r²SCAN": 0.17, "LAK": 0.16, "HSE06": 0.17}}, {"line": "O 1s of atom 143", "neighbours_(and_how_many_O_each_metal_has)": "Ga at 1.81 Å (4 O), Zn at 2.05 Å (4 O), In at 2.16 Å (6 O)", "initial-state_shift_in_r²SCAN_eV": -0.13, "shift_with_the_hole_eV": {"r²SCAN": -0.19, "LAK": -0.18, "HSE06": -0.19}}, {"line": "O 1s of atom 147", "neighbours_(and_how_many_O_each_metal_has)": "Ga at 1.89 Å (4 O), Zn at 2.07 Å (5 O), Zn at 2.09 Å (4 O), In at 2.20 Å (6 O)", "initial-state_shift_in_r²SCAN_eV": -0.09, "shift_with_the_hole_eV": {"r²SCAN": -0.13, "LAK": -0.12, "HSE06": -0.13}}], "initial-state_shifts_of_all_its_atoms_in_r²SCAN_eV": {"In": {"atoms": 24, "standard_deviation": 0.26, "least": -0.5, "most": 0.74, "mean_by_neighbours,_where_three_or_more_have_them": {"the 10 with 5 O": 0.0, "the 12 with 6 O": -0.09}}, "Ga": {"atoms": 12, "standard_deviation": 0.18, "least": -0.33, "most": 0.2, "mean_by_neighbours,_where_three_or_more_have_them": {"the 9 with 4 O": -0.01, "the 3 with 5 O": 0.03}}, "Zn": {"atoms": 36, "standard_deviation": 0.31, "least": -0.55, "most": 1.0, "mean_by_neighbours,_where_three_or_more_have_them": {"the 29 with 4 O": -0.01, "the 6 with 5 O": -0.11}}, "O": {"atoms": 90, "standard_deviation": 0.32, "least": -0.75, "most": 0.69, "mean_by_neighbours,_where_three_or_more_have_them": {"the 3 with Ga2Zn": 0.07, "the 9 with GaZn3": 0.29, "the 4 with In2Ga": -0.21, "the 8 with In2GaZn": 0.31, "the 3 with In2Zn": -0.28, "the 12 with In2Zn2": -0.09, "the 3 with In3": -0.42, "the 8 with In3Zn": 0.02, "the 11 with InGaZn": -0.03, "the 5 with InGaZn2": 0.05, "the 3 with InZn2": -0.42, "the 10 with InZn3": 0.12, "the 3 with Zn4": -0.16}}}, "mean_binding_energy_of_O_1s_less_a_metal_line's,_less_the_same_in_its_crystalline_oxide_eV": {"In 3d, against In₂O₃": {"r²SCAN": 0.13, "LAK": 0.12, "HSE06": 0.1}, "Ga 2p, against β-Ga₂O₃": {"r²SCAN": -0.22, "LAK": -0.2, "HSE06": -0.24}, "Zn 2p, against ZnO": {"r²SCAN": -0.36, "LAK": -0.36, "HSE06": -0.34}}, "mean_seconds_for_one_hole_on_16_vCPUs,_with_the_last_two_starting_from_r²SCAN's_orbitals": {"the start in PBEsol": 229, "r²SCAN": 384, "LAK": 499, "HSE06": 2443}, "run_times": ["r²SCAN ground state, with core levels and field gradients, in VASP (162 atoms): 600 s on 16 vCPUs (AMD EPYC).", "single points with a core hole in r²SCAN, then LAK, then HSE06, in VASP, 14 runs (162 atoms): 2,733 to 4,464 s each on 16 vCPUs (AMD EPYC, Intel Xeon).", "LAK ground state, with core levels and field gradients, in VASP (162 atoms): 900 s on 16 vCPUs (AMD EPYC).", "HSE06 ground state, with core levels and field gradients, in VASP (162 atoms): 3,264 s on 16 vCPUs (AMD EPYC)."]}